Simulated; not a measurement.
{"formula": "Ba4Ta2O9", "space_group": "P-3c1", "property": "relaxed structure and formation energy", "method": {"name": "r²SCAN", "program": "dft", "known_error": "On oxides and halides in our tests, it missed measured formation enthalpies by 0.07 eV per atom and volumes by 1% on average. Its competing phases and elements may have used any of our builds. Put on one zero, their energies agreed within 0.13 meV per atom in nine of ten, but about one magnetic run in fifty ended in another state."}, "notes": ["A learned potential took the relaxation's first steps, and DFT finished it. No distortion of lower symmetry was looked for, except any that an order of spins or orbitals brings, so the crystal may be unstable against one.", "The values with spin–orbit coupling rest on a further run, with no atom moved. All the others leave it out.", "The hull is built from a list of measured and predicted phases of these elements, in the same method. Most of those were relaxed by a learned potential and then loosely by DFT, which in a few left the potential's cell as it was.", "In our tests the cohesive energies of 22 transition metals missed by 0.4 eV per atom on average, and a compound carries its elements' errors in proportion.", "A label such as Ba1 counts that element's sites, in the structure's order.", "The formation energy is relative to bcc Ba, bcc Ta and O₂ molecules.", "In a wide-gap oxide of Ti, V, Nb, Ta, Mo or W, the gap in r²SCAN is typically 0 to 15% below the measured edge of absorption, by our tests."], "structure": {"cell": {"a": 6.198, "c": 15.593}, "sites": [["Ba", "4d", "1/3", "2/3", 0.0323], ["Ba", "4d", "1/3", "2/3", 0.2931], ["Ta", "4c", 0, 0, 0.1512], ["O", "6f", 0.2351, 0, 0.25], ["O", "12g", 0.0426, 0.2967, 0.9038]], "relaxed_in": "r²SCAN", "before_relaxation": {"source": "a calculated one from the Materials Project", "space_group": "P-3c1", "cell": {"a": 6.265, "c": 15.931}, "sites": [["Ba", "4d", "1/3", "2/3", 0.0322], ["Ba", "4d", "1/3", "2/3", 0.2947], ["Ta", "4c", 0, 0, 0.1525], ["O", "6f", 0.2351, 0, 0.25], ["O", "12g", 0.0363, 0.294, 0.9025]]}}, "values": {"formation_energy_eV_per_atom": -3.148, "energy_above_hull_meV_per_atom": 85, "cohesive_energy_eV_per_atom": 6.46, "band_gap_eV": 4.23, "gap_is_direct": false, "least_direct_gap_eV": 4.31, "density_g_per_cm3": 6.76, "volume_Å3_per_atom": 17.29, "magnetic_order": "none", "formation_energy_with_spin_orbit_eV_per_atom": -3.146, "band_gap_with_spin_orbit_eV": 4.23, "least_direct_gap_with_spin_orbit_eV": 4.3, "dimensions_of_bonding": 3, "is_polar": false, "nearest_neighbours_Å": {"Ta–O": 1.92, "Ba–O": 2.52}, "neighbours": {"Ba1": "6 O (3 at 2.65 and 3 at 2.90 Å) [BaO₆ octahedron, angles 77 to 107°]", "Ba2": "6 O (3 at 2.52 and 3 at 2.71 Å)", "Ta": "6 O (3 at 1.92 and 3 at 2.12 Å) [TaO₆ octahedron, uneven bonds, angles 73 to 102°]", "O1": "2 Ta at 2.12 Å (93° apart) and 2 Ba at 2.52 Å", "O2": "1 Ta at 1.92 Å and 3 Ba (1 at 2.65, 1 at 2.71 and 1 at 2.90 Å)"}, "shortest_distances_of_other_pairs_Å": {"Ta–Ta": 3.08, "Ba–Ta": 3.68, "Ba–Ba": 3.72}, "lowest_mixture_of_other_formulas": [{"formula": "Ba5Ta2O10", "space_group": "Cmc2_1", "share_of_atoms": 0.68, "formation_energy_eV_per_atom": -3.172, "structure_is_by_analogy": true}, {"formula": "Ba5Ta4O15", "space_group": "P-3m1", "share_of_atoms": 0.32, "formation_energy_eV_per_atom": -3.315, "structure_is_from": "the Materials Project"}], "energy_above_that_mixture_meV_per_atom": 70}, "measured": ["Measured on Ba4Ta2O9 (P63/m): volume 17.83 Å³/atom (diffraction)."], "notes_on_the_results": {"notes": ["Through its 6 O, Ba1 shares a face with 1 Ba, edges with 3 Ba, and corners with 3 Ba (Ba–O–Ba 114°) and 6 Ta. Through its 6 O, Ba2 shares a face with 1 Ba, edges with 3 Ta, and corners with 6 Ba (Ba–O–Ba 99 to 114°) and 3 Ta. Through its 6 O, Ta shares a face with 1 Ta, edges with 3 Ba, and corners with 9 Ba.", "The crystal lies 85 meV per atom above another structure of this formula, one from the Materials Project in space group P6_3/m. That structure has a formation energy of −3.232 eV per atom and 17.7 Å³ per atom, and is listed with 30 atoms in its primitive cell. On its own mesh of k-points, that structure's gap is 4.6 eV in r²SCAN. The Materials Project or the COD lists a sample in that space group.", "No moments survive from a start with parallel spins.", "The band gap is indirect, from M to Γ. The least direct gap lies at a point near k = (0.44, 0, 0.11). Here k is in the reciprocal axes of the conventional cell."]}, "run_times": {"relaxation_and_ground_state": ["The learned potential PET-MAD, first guess at the structure, which DFT may not use (30 atoms): 12 s on 4 vCPUs (Intel Xeon).", "r²SCAN single point (30 atoms, 36 k-points, spin-polarised): 9 s on 16 vCPUs (AMD EPYC).", "r²SCAN single point, 2 runs (30 atoms): 15 s (36 k-points) and 21 s (72 k-points) on 4 vCPUs (AMD EPYC).", "r²SCAN relaxation (30 atoms, 36 k-points, 6 steps): 13 s on 16 vCPUs (AMD EPYC).", "r²SCAN single point with band energies, 3 runs (30 atoms, 36 k-points): from 8 s (bands at 12 k-points) to 14 s (bands at 33 k-points) on 16 vCPUs (AMD EPYC), summing to 32 s.", "r²SCAN+SOC single point with band energies (30 atoms, 36 k-points, bands at 9 k-points): 24 s on 16 vCPUs (AMD EPYC).", "Together these used 24 vCPU-minutes."]}}